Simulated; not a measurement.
{"formula": "LaMgGa3", "space_group": "Cmcm", "property": "Bader charges", "method": {"name": "r²SCAN, with Bader's analysis of the density", "program": "our DFT code", "known_error": "In our tests on over 100 crystals, our DFT code's and VASP's mean charges of an element differed by 0.01 e in the median, and by about 0.3 e at most, in perchlorates, where our DFT code's match a calculation with all the electrons."}, "notes": ["Sites are numbered by element in the order of the structure's list, and are given only where an element's atoms differ by 0.05 e or more.", "A Bader charge is not an oxidation state: in a salt it's usually smaller, and in an alloy it also counts how the atoms share the space.", "Our own script averages the atoms' charges, and gives any maximum of the density on a bond between two like atoms of a non-metal or metalloid to those atoms.", "Electrons between the atoms, as in an electride, count as an atom's unless the density has a maximum there."], "caution": "The crystal's structure or ground state is in some doubt; see the notes after the results.", "structure": {"cell": {"a": 4.364, "b": 24.325, "c": 4.245}, "sites": [["La", "4c", 0, 0.0783, 0.25], ["Mg", "4c", 0, 0.7946, 0.25], ["Ga", "4c", 0, 0.3722, 0.25], ["Ga", "4c", 0, 0.4747, 0.25], ["Ga", "4c", 0, 0.6831, 0.25]], "relaxed_in": "r²SCAN", "starting_structure": "a calculated one from the Alexandria database"}, "values": {"mean_charges_e": {"La": 1.44, "Mg": 1.49, "Ga": -0.98}, "charges_of_unlike_sites_e": {"Ga1": -1.0, "Ga2": -0.72, "Ga3": -1.21}, "mean_basin_volumes_Å3": {"La": 23.6, "Mg": 8.3, "Ga": 26.9}}, "ground_state": {"method": "r²SCAN", "program": "our DFT code", "energy_above_hull_meV_per_atom": 13, "magnetic_order": "none"}, "notes_on_the_results": {"notes": ["The remaining notes are on the crystal's structure and ground state.", "Another structure of this formula, one from Alexandria in space group I-4m2, lies 7 meV per atom below the crystal."]}, "run_times": {"this_property": ["Our DFT code, r²SCAN single point with Bader charges (10 atoms, 384 k-points): 49 s on 4 vCPUs (AMD EPYC)."]}}